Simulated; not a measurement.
{"series": "added X (9.4 per nm², or 3/4 for each (1×1) cell of the unreconstructed face), on bare Al(100)", "what_changes": "the halogen X", "about": "These values are gathered from the members' own records, and the series may have further members that aren't given here. A pair of members is compared in the methods that have both. The methods disagree on it if two put it in opposite orders, each by more than any stated margin, and it's otherwise too close to tell if one is within that margin. Signs are counted likewise. A percentage is null where the mean size is within the margin. Agreement between methods doesn't show that they're right.", "quantities": [{"quantity": "the mean energy of 1/2 X₂(g) → X(surface), in eV", "methods_and_checks": ["r²SCAN+rVV10, on the lowest structures that a search on learned potentials and DFT's relaxations found. A mean or a change counts from the starting surface. RPBE and rev-vdW-DF2 are single points on the r²SCAN+rVV10 structures and lattice, and of those only rev-vdW-DF2 has dispersion. The cell keeps the untreated lattice, so a modified layer can be strained. Energies have no zero-point, thermal or spin–orbit terms, and none is a barrier. Against measurements, r²SCAN+rVV10 overbound atoms on metals by a mean 12% of their bonds (28% for halogens), where RPBE erred by 5%, and its shifts of levels were off by 38%. Both missed our marks."], "members": [{"member": "F", "note": "Back bonds broken in the cell: 21. Added atoms that lie beneath a neighbour: 6. Atoms other than H, N, O, S and halogens that lie over 1.2 Å from the starting places that they best match: 3 Al (up to 2.9 Å; 3 lifted by over 1.5 Å, and at most 2.8).", "r²SCAN+rVV10": -4.78, "RPBE": -4.21, "rev-vdW-DF2": -4.53}, {"member": "Cl", "note": "Back bonds broken in the cell: 27. Added atoms that lie beneath a neighbour: 4. Atoms other than H, N, O, S and halogens that lie over 1.2 Å from the starting places that they best match: 4 Al (up to 4.7 Å; 4 lifted by over 1.5 Å, and at most 3.4). New bonds among the surface's own atoms: 3 Al–Al.", "r²SCAN+rVV10": -2.4, "RPBE": -1.94, "rev-vdW-DF2": -2.22}, {"member": "Br", "note": "Back bonds broken in the cell: 27. Added atoms that lie beneath a neighbour: 4. Atoms other than H, N, O, S and halogens that lie over 1.2 Å from the starting places that they best match: 4 Al (up to 4.7 Å; 4 lifted by over 1.5 Å, and at most 4.0). New bonds among the surface's own atoms: 4 Al–Al.", "r²SCAN+rVV10": -1.98, "RPBE": -1.5, "rev-vdW-DF2": -1.83}, {"member": "I", "note": "Back bonds broken in the cell: 38. Added atoms that lie beneath a neighbour: 0. Atoms other than H, N, O, S and halogens that lie over 1.2 Å from the starting places that they best match: 6 Al (up to 6.1 Å; 6 lifted by over 1.5 Å, and at most 4.3). New bonds among the surface's own atoms: 8 Al–Al.", "r²SCAN+rVV10": -1.45, "RPBE": -0.95, "rev-vdW-DF2": -1.35}], "agreement": {"margin": 0.03, "all methods": {"on_each_member's_sign": {"agree": 4, "disagree": 0}, "on_each_pair's_order": {"agree": 6, "disagree": 0}}, "RPBE against r²SCAN+rVV10": {"on_each_member's_sign": {"agree": 4, "disagree": 0}, "on_each_pair's_order": {"agree": 6, "disagree": 0}, "mean_difference": 0.503, "mean_absolute_difference_as_percent_of_the_mean_size": 18.9, "mean_absolute_difference_in_changes_between_members_as_percent_of_their_mean_size": 3.4}, "rev-vdW-DF2 against r²SCAN+rVV10": {"on_each_member's_sign": {"agree": 4, "disagree": 0}, "on_each_pair's_order": {"agree": 6, "disagree": 0}, "mean_difference": 0.17, "mean_absolute_difference_as_percent_of_the_mean_size": 6.4, "mean_absolute_difference_in_changes_between_members_as_percent_of_their_mean_size": 4.6}}}, {"quantity": "the change of the work function, in eV", "methods_and_checks": ["r²SCAN+rVV10, on the lowest structures that a search on learned potentials and DFT's relaxations found. A mean or a change counts from the starting surface. RPBE and rev-vdW-DF2 are single points on the r²SCAN+rVV10 structures and lattice, and of those only rev-vdW-DF2 has dispersion. The cell keeps the untreated lattice, so a modified layer can be strained. Energies have no zero-point, thermal or spin–orbit terms, and none is a barrier. Against measurements, r²SCAN+rVV10 overbound atoms on metals by a mean 12% of their bonds (28% for halogens), where RPBE erred by 5%, and its shifts of levels were off by 38%. Both missed our marks. A rebuilt layer's shift of levels depends on the structure that its search ended in, which all the methods share. In 76 such layers a second search moved it by a mean 22% (0.24 eV) in r²SCAN+rVV10, and by up to 2 eV, with a change of sign. It moved 78 plain overlayers' shifts by a mean 4%, and seven of those by 0.05 to 0.5 eV."], "members": [{"member": "F", "r²SCAN+rVV10": 1.19, "RPBE": 1.19, "rev-vdW-DF2": 1.23}, {"member": "Cl", "r²SCAN+rVV10": 1.15, "RPBE": 1.19, "rev-vdW-DF2": 1.2}, {"member": "Br", "r²SCAN+rVV10": 1.01, "RPBE": 1.01, "rev-vdW-DF2": 1.04}, {"member": "I", "r²SCAN+rVV10": 0.67, "RPBE": 0.67, "rev-vdW-DF2": 0.71}], "agreement": {"margin": 0.03, "all methods": {"on_each_member's_sign": {"agree": 4, "disagree": 0}, "on_each_pair's_order": {"agree": 5, "disagree": 0, "too_close_to_tell": 1}}, "RPBE against r²SCAN+rVV10": {"on_each_member's_sign": {"agree": 4, "disagree": 0}, "on_each_pair's_order": {"agree": 5, "disagree": 0, "too_close_to_tell": 1}, "mean_difference": 0.01, "mean_absolute_difference_as_percent_of_the_mean_size": 1.0, "mean_absolute_difference_in_changes_between_members_as_percent_of_their_mean_size": 7.1}, "rev-vdW-DF2 against r²SCAN+rVV10": {"on_each_member's_sign": {"agree": 4, "disagree": 0}, "on_each_pair's_order": {"agree": 5, "disagree": 0, "too_close_to_tell": 1}, "mean_difference": 0.04, "mean_absolute_difference_as_percent_of_the_mean_size": 4.0, "mean_absolute_difference_in_changes_between_members_as_percent_of_their_mean_size": 3.5}}}, {"quantity": "the energy to take off AlX(g), in eV", "methods_and_checks": ["r²SCAN+rVV10. Each value is one local removal from the lowest structure that a search found, with ligands from within 5 Å. What stays behind was only relaxed, so a value is an upper bound, and can jump by several eV between members with the atom that was within reach and how well its hole heals. All the methods share those structures, so their agreement doesn't make such a jump a trend in etching. None has been checked against a measurement. RPBE and rev-vdW-DF2 are single points on the r²SCAN+rVV10 structures and lattice, and of those only rev-vdW-DF2 has dispersion. The cell keeps the untreated lattice, so a modified layer can be strained. Energies have no zero-point, thermal or spin–orbit terms, and none is a barrier."], "members": [{"member": "F", "note": "Bonds cut: 8 Al–Al and 2 Al–F. It had none of its 1 ligand, and took 1 from other atoms.", "r²SCAN+rVV10": 2.88, "RPBE": 1.98, "rev-vdW-DF2": 2.24}, {"member": "Cl", "note": "Bonds cut: 3 Al–Cl. It had 1 of its 1 ligand already.", "r²SCAN+rVV10": 2.37, "RPBE": 1.71, "rev-vdW-DF2": 2.05}, {"member": "Br", "note": "Bonds cut: 2 Al–Al and 2 Al–Br. It had 1 of its 1 ligand already.", "r²SCAN+rVV10": 2.33, "RPBE": 1.39, "rev-vdW-DF2": 1.88}, {"member": "I", "note": "Bonds cut: 2 Al–I and 1 Al–Al. It had 1 of its 1 ligand already.", "r²SCAN+rVV10": 2.32, "RPBE": 1.33, "rev-vdW-DF2": 1.85}], "agreement": {"margin": 0.03, "all methods": {"on_each_member's_sign": {"agree": 4, "disagree": 0}, "on_each_pair's_order": {"agree": 5, "disagree": 0, "too_close_to_tell": 1}}, "RPBE against r²SCAN+rVV10": {"on_each_member's_sign": {"agree": 4, "disagree": 0}, "on_each_pair's_order": {"agree": 5, "disagree": 0, "too_close_to_tell": 1}, "mean_difference": -0.873, "mean_absolute_difference_as_percent_of_the_mean_size": 35.3, "mean_absolute_difference_in_changes_between_members_as_percent_of_their_mean_size": 59.9}, "rev-vdW-DF2 against r²SCAN+rVV10": {"on_each_member's_sign": {"agree": 4, "disagree": 0}, "on_each_pair's_order": {"agree": 5, "disagree": 0, "too_close_to_tell": 1}, "mean_difference": -0.47, "mean_absolute_difference_as_percent_of_the_mean_size": 19.0, "mean_absolute_difference_in_changes_between_members_as_percent_of_their_mean_size": 57.0}}}, {"quantity": "the energy to take off AlX₃(g), in eV", "methods_and_checks": ["r²SCAN+rVV10. Each value is one local removal from the lowest structure that a search found, with ligands from within 5 Å. What stays behind was only relaxed, so a value is an upper bound, and can jump by several eV between members with the atom that was within reach and how well its hole heals. All the methods share those structures, so their agreement doesn't make such a jump a trend in etching. None has been checked against a measurement. RPBE and rev-vdW-DF2 are single points on the r²SCAN+rVV10 structures and lattice, and of those only rev-vdW-DF2 has dispersion. The cell keeps the untreated lattice, so a modified layer can be strained. Energies have no zero-point, thermal or spin–orbit terms, and none is a barrier."], "members": [{"member": "F", "note": "Bonds cut: 1 Al–Al and 4 Al–F. It had 3 of its 3 ligands already.", "r²SCAN+rVV10": 2.52, "RPBE": 1.33, "rev-vdW-DF2": 1.99}, {"member": "Cl", "note": "Bonds cut: 2 Al–Cl. It had 3 of its 3 ligands already.", "r²SCAN+rVV10": 1.19, "RPBE": 0.04, "rev-vdW-DF2": 1.12}, {"member": "Br", "note": "Bonds cut: 2 Al–Br. It had 3 of its 3 ligands already.", "r²SCAN+rVV10": 1.06, "RPBE": -0.14, "rev-vdW-DF2": 1.02}, {"member": "I", "note": "Bonds cut: 1 Al–Al and 1 Al–I. It had 3 of its 3 ligands already.", "r²SCAN+rVV10": 1.73, "RPBE": 0.19, "rev-vdW-DF2": 1.59}], "agreement": {"margin": 0.03, "all methods": {"on_each_member's_sign": {"agree": 3, "disagree": 1}, "on_each_pair's_order": {"agree": 6, "disagree": 0}}, "RPBE against r²SCAN+rVV10": {"on_each_member's_sign": {"agree": 3, "disagree": 1}, "on_each_pair's_order": {"agree": 6, "disagree": 0}, "mean_difference": -1.27, "mean_absolute_difference_as_percent_of_the_mean_size": 78.2, "mean_absolute_difference_in_changes_between_members_as_percent_of_their_mean_size": 24.0}, "rev-vdW-DF2 against r²SCAN+rVV10": {"on_each_member's_sign": {"agree": 4, "disagree": 0}, "on_each_pair's_order": {"agree": 6, "disagree": 0}, "mean_difference": -0.195, "mean_absolute_difference_as_percent_of_the_mean_size": 12.0, "mean_absolute_difference_in_changes_between_members_as_percent_of_their_mean_size": 31.3}}}, {"quantity": "the energy to take off AlX₂(g), in eV", "methods_and_checks": ["r²SCAN+rVV10. Each value is one local removal from the lowest structure that a search found, with ligands from within 5 Å. What stays behind was only relaxed, so a value is an upper bound, and can jump by several eV between members with the atom that was within reach and how well its hole heals. All the methods share those structures, so their agreement doesn't make such a jump a trend in etching. None has been checked against a measurement. RPBE and rev-vdW-DF2 are single points on the r²SCAN+rVV10 structures and lattice, and of those only rev-vdW-DF2 has dispersion. The cell keeps the untreated lattice, so a modified layer can be strained. Energies have no zero-point, thermal or spin–orbit terms, and none is a barrier."], "members": [{"member": "Cl", "note": "Bonds cut: 2 Al–Cl. It had 2 of its 2 ligands already.", "r²SCAN+rVV10": 2.39, "RPBE": 1.44, "rev-vdW-DF2": 2.31}, {"member": "Br", "note": "Bonds cut: 2 Al–Br. It had 2 of its 2 ligands already.", "r²SCAN+rVV10": 2.12, "RPBE": 1.17, "rev-vdW-DF2": 2.01}, {"member": "I", "note": "Bonds cut: 1 Al–I and 1 Al–Al. It had 2 of its 2 ligands already.", "r²SCAN+rVV10": 2.52, "RPBE": 1.17, "rev-vdW-DF2": 2.27}], "agreement": {"margin": 0.03, "all methods": {"on_each_member's_sign": {"agree": 3, "disagree": 0}, "on_each_pair's_order": {"agree": 1, "disagree": 1, "too_close_to_tell": 1}}, "RPBE against r²SCAN+rVV10": {"on_each_member's_sign": {"agree": 3, "disagree": 0}, "on_each_pair's_order": {"agree": 1, "disagree": 1, "too_close_to_tell": 1}, "mean_difference": -1.08, "mean_absolute_difference_as_percent_of_the_mean_size": 46.2, "mean_absolute_difference_in_changes_between_members_as_percent_of_their_mean_size": 100.0}, "rev-vdW-DF2 against r²SCAN+rVV10": {"on_each_member's_sign": {"agree": 3, "disagree": 0}, "on_each_pair's_order": {"agree": 2, "disagree": 1}, "mean_difference": -0.147, "mean_absolute_difference_as_percent_of_the_mean_size": 6.3, "mean_absolute_difference_in_changes_between_members_as_percent_of_their_mean_size": 42.5}}}]}